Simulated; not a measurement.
{"material": "rutile TiO₂ with 2 Y for Ti and 1 O vacancy in 8 formula units, in the lowest arrangement found, as a (110) film clamped to the lattice of SnO₂", "wanted": "its permittivity, soft modes and gap, as a capacitor's dielectric", "series": ["rutile TiO₂ with 2 M for Ti and 1 O vacancy in 8 formula units, in the lowest arrangement found, as a (110) film clamped to the lattice of SnO₂: M changes", "rutile TiO₂ with 2 Y for Ti and 1 O vacancy in 8 formula units, in the lowest arrangement found, as a (110) film clamped to the lattice of an electrode: the electrode changes", "rutile TiO₂ with 2 Y for Ti and 1 O vacancy in 8 formula units, in the lowest arrangement found, as a (hkl) film clamped to the lattice of SnO₂: the film's plane changes"], "method": "Plane-wave PAW DFT in VASP 6.6.1 (a patched build, r10), at 0 K and without spin, in a neutral periodic cell, Ti₆Y₂O₁₅. It has a cutoff of 600 eV, mostly the GW potentials, a correction for Pulay stress, and 16 k-points, moved a quarter of a step off Γ. The learned potential PET-MAD relaxed all 16 distinct arrangements of the added and missing atoms, and the film keeps the stress-free cell's. It then searched for distortions from 33 shaken starts, and PBEsol relaxed its lowest minimum. The arrangements had two searches, of which the second and longer favoured symmetric ones, and replaced the first only if PBEsol put it 3 meV per formula unit lower. As the cell repeats, its added Y atoms form endless sheets of sites under 4.7 Å apart. Each functional relaxed the atoms and the lattice itself, and went on downhill wherever a vibration at Γ was unstable, alone or with a strain, whose stiffness was taken from the learned potential. So only distortions with this cell's period were tried. The film is a bulk cell with no surfaces, which can stretch and shear out of its plane. Its strain is counted from the stress-free cell's lattice in the same functional, with the shear that its dopants' order gives it, and is positive in tension. The electrode gives only its lattice, which is relaxed in that functional without spin. The misfit is between the two crystals' lattices, each averaged to its ideal phase's symmetry. Force constants are by central differences: along all 66 directions in PBEsol, and along the soft and polar ones (13 in r²SCAN+rVV10 and 13 in the LDA) in the others, with PBEsol's between the rest. Optical permittivities and Born charges are by perturbation theory, which VASP doesn't have for meta-GGAs. So each permittivity that is labelled r²SCAN+rVV10 has that functional's structure and forces, but PBEsol's optical part and Born charges on that structure. For fields of 1 MV/cm, the atoms are relaxed at fixed strain under the field's forces on their zero-field Born charges, with the symmetry that the field leaves. Gaps are on a finer mesh through Γ. A hybrid's is for the r²SCAN+rVV10 structure, as PBEsol's gap there plus the hybrid's change from it on a coarse mesh. The dielectric-dependent hybrid is PBE0 with its share of exact exchange set to 1 over PBEsol's mean optical permittivity there.", "definitions": "Permittivities are relative and at fixed strain, for one domain with classical ions at 0 K, and have no part from moving walls, hopping defects or carriers. a, b and c are the conventional axes of the ideal rutile structure, as this cell deforms them. Where it shears them, values along a, b and c are along the three perpendicular directions that lie nearest to them. A mean is a third of the trace. A numerical range is for every force constant being 0.1 eV/Å² stiffer or softer, and a permittivity is given as over a value where a direction that carries a dipole is too flat to resolve. The permittivity between two fields is the change in electric displacement over the change in field, each applied to the relaxed cell. An axis's soft mode is the lowest transverse vibration that gives at least a tenth of the ions' permittivity along it, or else the one that gives most. Where several give about a tenth, a slight change in the forces can change which that is. Even with no strain, a film's plane can split equal vibrations, and so their share. A negative frequency is an imaginary one. A polar distortion is one that allows a polarisation which the ions on their ideal sites wouldn't, and may be only a dopant's off-centring. Shifts are from the nearest ideal sites, less the anions' mean shift. Their polarisation has no part from the electrons, and includes that of the atoms that move around a dopant or vacancy, which isn't ferroelectricity. Space groups hold within 0.012 Å, and coordinations are Hoppe's effective ones. A cell's framework is the bonds of the cations on Ti's sites, up to 1.3 times each one's mean length. The cell counts as its phase while it keeps most of the ideal framework's bonds, gains few others, and keeps roughly its shape, so it may be tilted, distorted, or rebuilt around a dopant.", "known_errors": ["Against measurements, where the first method is judged by marks that were set beforehand. In these checks alone, a cell with any polar distortion counts as having a 1/ε of 0, since none of the measured crystals is ferroelectric.", "1/ε of rutile, anatase, SnO₂ and GeO₂ at room temperature, in r²SCAN+rVV10, PBEsol and the LDA: 7 values are off by a mean 27%, 31% and 21%, or with signs −23%, −31% and −19% (mark 20%). That misses.", "1/ε of rutile, titanates and BaZrO₃ under 50 K, in r²SCAN+rVV10, PBEsol and the LDA: 6 values are off by a mean 32%, 49% and 31%, or with signs −27%, −49% and −2.7% (mark 20%). That misses.", "1/ε between undoped oxides or their axes, in r²SCAN+rVV10, PBEsol and the LDA: 20 changes are off by 23%, 24% and 26% of their mean size (mark 50%); the sign is right in 20, 20 and 20 of 20 (mark 80%). That passes. Scored again afterwards, with each polar cell's own permittivity: 20 changes are off by 24%, 26% and 26% of their mean size; the sign is right in 20, 19 and 20 of 20.", "1/ε with doping or alloying, in rutile, perovskites and MgO, where Al in rutile has only a sign, in r²SCAN+rVV10, PBEsol and the LDA: 7 changes are off by 132%, 122% and 136% of their mean size (mark 50%); the sign is right in 8, 5 and 7 of 10 (mark 80%). That misses. Scored again afterwards, with each polar cell's own permittivity: 7 changes are off by 62%, 72% and 63% of their mean size; the sign is right in 8, 6 and 7 of 10.", "Anatase's soft mode under strain, with no measurement on strained rutile, in r²SCAN+rVV10, PBEsol and the LDA: 3 changes are off by 113%, 121% and 62% of their mean size (mark 50%); the sign is right in 3, 3 and 3 of 3 (mark 100%). That misses.", "SrTiO₃'s permittivity between ±1 MV/cm at room temperature, from a fit that is probably extrapolated, and which of two directions in rutile a field lowers more, in r²SCAN+rVV10, PBEsol and the LDA: 1 value is off by 39%, 54% and 17%, or with signs 39%, 54% and 17% (mark 30%); the sign is right in 1, 1 and 1 of 1 (mark 100%). That misses.", "Undoped oxides' soft modes at room temperature, in r²SCAN+rVV10, PBEsol and the LDA: 11 values are off by a mean 17%, 27% and 15%, or with signs −14%, −27% and −9% (mark 15%). That misses.", "Lattice constants from rutile to RuO₂, IrO₂ and SnO₂, in r²SCAN+rVV10, PBEsol and the LDA: 6 changes are off by 10%, 17% and 16% of their mean size (mark 20%); the sign is right in 6, 6 and 6 of 6 (mark 100%). That passes.", "Undoped oxides' lattice constants at room temperature, in r²SCAN+rVV10, PBEsol and the LDA: 12 values are off by a mean 0.2%, 0.3% and 1.2%, or with signs −0.2%, −0.3% and −1.2% (mark 0.5%). That passes.", "Undoped oxides' optical permittivity, which for the first method is PBEsol's on its structure, in r²SCAN+rVV10, PBEsol and the LDA: 7 values are off by a mean 15%, 16% and 15%, or with signs 15%, 16% and 15% (mark 10%). That misses.", "Undoped oxides' gaps, mostly optical ones, in HSE06, the dielectric-dependent hybrid, r²SCAN+rVV10, PBEsol and the LDA: 18 values are off by a mean 8%, 6%, 29%, 42% and 40%, or with signs −2.6%, 3.0%, −29%, −42% and −40% (mark 10%); 11 changes are off by 38%, 20%, 38%, 48% and 43% of their mean size (mark 50%); the sign is right in 10, 11, 10, 9 and 10 of 11 (mark 80%). That passes.", "Undoped rutile TiO₂ is much too soft here. Its permittivity in r²SCAN+rVV10 is about 270 along a and 440 along c, against a measured 90 and 167 at room temperature, and 115 and 251 at 4 K (Samara and Peercy). So it probably turns polar too readily with strain or dopants. In PBEsol even the stress-free crystal distorts, by its vibration at (½, ½, ¼), which the real one doesn't.", "A ferroelectric cell's permittivity is that of one frozen domain. So a dopant or strain that makes it more polar can lower it here, and yet raise it at room temperature, by bringing the Curie point nearer. No such permittivity has a check against measurements.", "A finer k-mesh moved a soft mode's force constant by up to 0.1 eV/Å² in rutile, anatase and SrTiO₃, which is about 3% of a permittivity of 100, and 30% of one of 1,000. Equivalent axes can differ by as much. Four cases were repeated whole on finer meshes, which moved their gaps by under 1%.", "In the first 63 repeats in Quantum ESPRESSO, with other potentials, PBEsol's 1/ε differed by a median 3%. Soft crystals differed more: KTaO₃'s permittivity was about 330 here and 2,500 there, and BaO's 109 and 75.", "A doped cell is one arrangement, and not an average over them. So the arrangement, and the cell's shape, can decide the sign of a change, and of a trend with the share.", "The learned potential slightly favours polar forms. Of the first 135 cells that were searched again from another seed, two ended lower, by 1 and 4 meV per formula unit. "], "doubts": ["Some of these results are doubtful; see the notes after them."], "static_permittivity_normal_to_the_film": {"r²SCAN+rVV10": 13.8, "PBEsol": 14.3, "LDA": 14.4}, "static_permittivity_along_a_b_c": {"r²SCAN+rVV10": [34.5, 34.5, 61.5], "PBEsol": [39.8, 39.8, 78.0], "LDA": [38.4, 38.4, 62.2]}, "mean_static_permittivity": {"r²SCAN+rVV10": 43.5, "PBEsol": 52.5, "LDA": 46.3}, "principal_static_permittivities": {"r²SCAN+rVV10": [13.8, 55.2, 61.5], "PBEsol": [14.3, 65.4, 78.0], "LDA": [14.4, 62.2, 62.4]}, "optical_permittivity_along_a_b_c": {"PBEsol on the r²SCAN+rVV10 structure": [5.39, 5.39, 5.94], "PBEsol": [5.4, 5.4, 5.96], "LDA": [5.52, 5.52, 6.07]}, "normal to the film": {"static_permittivity's_numerical_range": {"r²SCAN+rVV10": [13.7, 13.9], "PBEsol": [14.2, 14.4], "LDA": [14.3, 14.6]}, "permittivity_between_fields_of_±1_MV_per_cm": {"r²SCAN+rVV10": 13.8, "PBEsol": 14.3, "LDA": 14.4}, "polarisation_gained_in_each_field_uC_per_cm2": {"r²SCAN+rVV10": [1.13, 1.13], "PBEsol": [1.18, 1.18], "LDA": [1.18, 1.19]}, "energy_stored_in_each_field_J_per_cm3": {"r²SCAN+rVV10": [0.57, 0.57], "PBEsol": [0.59, 0.59], "LDA": [0.59, 0.6]}}, "soft_mode_along_a_b_c_per_cm": {"r²SCAN+rVV10": [85, 85, 84], "PBEsol": [85, 85, 80], "LDA": [77, 77, 84]}, "its_share_of_the_ions'_permittivity": {"r²SCAN+rVV10": [0.13, 0.13, 0.23], "PBEsol": [0.1, 0.1, 0.44], "LDA": [0.15, 0.15, 0.22]}, "the_cell's_lowest_and_highest_optical_vibration_per_cm": {"PBEsol": [56, 798]}, "gap_eV": {"r²SCAN+rVV10": 2.89, "PBEsol": 2.47, "LDA": 2.42, "HSE06": 4.1, "dielectric-dependent hybrid": 4.17}, "dielectric-dependent_hybrid's_share_of_exact_exchange": 0.179, "space_group": {"r²SCAN+rVV10": "Imm2, whose arrangement is itself polar", "PBEsol": "Imm2, whose arrangement is itself polar", "LDA": "Imm2, whose arrangement is itself polar"}, "a_b_c_A": {"r²SCAN+rVV10": [4.723, 4.723, 3.207], "PBEsol": [4.724, 4.724, 3.218], "LDA": [4.675, 4.675, 3.197]}, "angles_deg": {"r²SCAN+rVV10": [90.0, 90.0, 84.6], "PBEsol": [90.0, 90.0, 84.9], "LDA": [90.0, 90.0, 85.4]}, "volume_per_formula_unit_A3": {"r²SCAN+rVV10": 35.61, "PBEsol": 35.77, "LDA": 34.82}, "mean_polar_shift_of_Ti_along_a_b_c_A": {"r²SCAN+rVV10": [0.082, 0.082, 0.0], "PBEsol": [0.082, 0.082, 0.0], "LDA": [0.073, 0.073, 0.0]}, "polarisation_of_the_ions'_shifts_by_formal_charges_uC_per_cm2": {"r²SCAN+rVV10": 11.4, "PBEsol": 11.6, "LDA": 10.2}, "as_a_film": {"normal_along_a_b_c": [0.71, 0.71, 0.0], "electrode's_a_c_A": {"r²SCAN+rVV10": [4.747, 3.201], "PBEsol": [4.769, 3.211], "LDA": [4.724, 3.192]}, "strain_of_a_c_that_sets_the_plane_percent": {"r²SCAN+rVV10": [0.2, 2.05], "PBEsol": [0.45, 2.93], "LDA": [0.61, 2.96]}, "mean_stress_in_the_plane_GPa": {"r²SCAN+rVV10": 4.6, "PBEsol": 6.5, "LDA": 7.5}, "energy_over_the_stress-free_cell_meV_per_formula_unit": {"r²SCAN+rVV10": 14.6, "PBEsol": 29.0, "LDA": 33.8}}, "what_explains_them_in_r²SCAN+rVV10": {"by_element": {"Ti": {"mean_bond_A": 1.911, "shortest_bond_A": 1.765, "coordination": 4.8, "largest_shift_A": 0.44, "mean_PBEsol_born_charge_along_a_b_c_e": [5.17, 5.17, 5.91]}, "Y": {"mean_bond_A": 2.253, "shortest_bond_A": 2.228, "coordination": 6.0, "largest_shift_A": 0.13, "mean_PBEsol_born_charge_along_a_b_c_e": [4.1, 4.1, 4.69]}, "O": {"largest_shift_A": 0.26, "mean_PBEsol_born_charge_along_a_b_c_e": [-2.62, -2.62, -2.99]}}, "framework's_bonds": {"ideal": 45, "lost": 1, "new": 0}, "cations_on_the_sites_beside_each_anion_vacancy": ["Ti Ti Ti"], "valence_edge": {"over_the_mean_potential_at_the_oxygen_cores_eV": 122.44, "elements'_shares": {"O": 0.99}}, "conduction_edge": {"over_the_mean_potential_at_the_oxygen_cores_eV": 125.33, "elements'_shares": {"Ti": 0.93, "O": 0.05}}}, "changes": {"from": "rutile TiO₂ with 2 Y for Ti and 1 O vacancy in 8 formula units, in the lowest arrangement found, as a (110) film at 0% biaxial strain", "1000 over the static permittivity normal to the film": {"r²SCAN+rVV10": -0.9, "PBEsol": -0.7, "LDA": -2.5, "methods_agree_on_the_sign": "yes"}, "1000 over the mean static permittivity": {"r²SCAN+rVV10": -6.1, "PBEsol": -9.3, "LDA": -9.2, "methods_agree_on_the_sign": "yes"}, "the permittivity between fields of ±1 MV/cm normal to the film": {"r²SCAN+rVV10": 0.2, "PBEsol": 0.2, "LDA": 0.5, "methods_agree_on_the_sign": "too close to tell"}, "the gap, in eV": {"r²SCAN+rVV10": -0.07, "PBEsol": -0.1, "LDA": -0.12, "HSE06": -0.08, "dielectric-dependent hybrid": -0.09, "methods_agree_on_the_sign": "yes"}}, "r²SCAN+rVV10_structure": {"cell_A": [[4.94, 4.94, 0.0], [4.496, -4.496, 0.0], [-4.718, -0.222, -6.414]], "fractional_positions": {"Ti": "0.3622 0.8936 0.7872; 0.0750 0.6064 0.2128; 0.8817 0.3648 0.7296; 0.3009 0.2500 0.5000; 0.6521 0.1352 0.2704; 0.8109 0.7500 0.5000", "Y": "0.9787 0.9995 0.9990; 0.4797 0.5005 0.0010", "O": "0.3723 0.1458 0.7184; 0.3723 0.5726 0.7184; 0.0692 0.7500 0.5000; 0.1540 0.3542 0.2816; 0.1540 0.9274 0.2816; 0.1516 0.4920 0.9841; 0.8500 0.0572 0.7142; 0.8500 0.6571 0.7142; 0.5577 0.2500 0.5000; 0.9324 0.2500 0.5000; 0.6358 0.4428 0.2858; 0.3043 0.9987 0.9974; 0.6675 0.0080 0.0159; 0.6358 0.8429 0.2858; 0.8069 0.5013 0.0026"}}, "notes_on_the_results": {"doubts": ["The dopants have one of several orientations to the film, the same at every strain. In the stress-free cell, PBEsol's permittivity is 14.1 normal to this plane, and 14.1 to 46.4 over the planes that are equivalent without dopants or distortions.", "Since the film keeps the shear of its dopants' order, lengths in its plane differ by up to 5.3% in r²SCAN+rVV10 from those of an unsheared film on that electrode, whose permittivity could differ by tens of percent."]}, "run_times": ["a search with the learned potential PET-MAD, 3 runs (12 to 23 atoms): 35 to 112 s each on 16 vCPUs (AMD EPYC).", "a search with the learned potential PET-MAD (23 atoms): 186 s on 32 vCPUs (AMD EPYC).", "PBEsol relaxation in VASP, 5 runs (12 to 23 atoms): 206 to 334 s each on 16 vCPUs (AMD EPYC, Intel Xeon).", "PBEsol forces on displaced atoms in VASP, 8 runs (23 atoms): 587 to 1,573 s each on 16 vCPUs (AMD EPYC, Intel Xeon).", "r²SCAN+rVV10 relaxation in VASP, 3 runs (12 to 23 atoms): 706 to 1,190 s each on 16 vCPUs (AMD EPYC).", "PBEsol permittivity and Born charges by perturbation theory in VASP, 3 runs (23 atoms): 1,558 to 2,004 s each on 16 vCPUs (AMD EPYC).", "r²SCAN+rVV10 forces on displaced atoms in VASP, 8 runs (23 atoms): 823 to 1,612 s each on 16 vCPUs (AMD EPYC, Intel Xeon).", "r²SCAN+rVV10 relaxation under constant forces in VASP, 2 runs (23 atoms): 1,106 to 1,364 s each on 16 vCPUs (AMD EPYC).", "r²SCAN+rVV10 levels on a fine mesh in VASP (23 atoms): 446 s on 16 vCPUs (AMD EPYC).", "PBEsol relaxation under constant forces in VASP, 2 runs (23 atoms): 289 to 304 s each on 16 vCPUs (AMD EPYC).", "PBEsol levels on a fine mesh in VASP, 3 runs (23 atoms): 267 to 423 s each on 16 vCPUs (AMD EPYC, Intel Xeon).", "LDA relaxation in VASP, 3 runs (12 to 23 atoms): 228 to 656 s each on 16 vCPUs (AMD EPYC, Intel Xeon).", "LDA forces on displaced atoms in VASP, 2 runs (23 atoms): 915 to 1,461 s each on 16 vCPUs (AMD EPYC).", "LDA permittivity and Born charges by perturbation theory in VASP (23 atoms): 1,377 s on 16 vCPUs (AMD EPYC).", "LDA relaxation under constant forces in VASP, 2 runs (23 atoms): 200 to 354 s each on 16 vCPUs (AMD EPYC, Intel Xeon).", "LDA levels on a fine mesh in VASP (23 atoms): 344 s on 16 vCPUs (AMD EPYC).", "HSE06 single point in VASP, 2 runs (23 atoms): 582 to 970 s each on 32 vCPUs (AMD EPYC).", "dielectric-dependent hybrid single point in VASP (23 atoms): 540 s on 32 vCPUs (AMD EPYC)."]}